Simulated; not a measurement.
{"formula": "La4FeSb2Se10", "space_group": "Pbcm", "property": "relaxed structure and ground state", "method": {"name": "r²SCAN+rVV10", "program": "dft", "spin_orbit_shift_from": {"band gap": "r²SCAN+rVV10+SOC", "formation energy": "r²SCAN+rVV10+SOC"}, "in_general": "The crystal is relaxed with density functional theory in a plane-wave PAW code, using r²SCAN+rVV10, with spin. That is r²SCAN, a meta-GGA functional, with the nonlocal rVV10 term for dispersion forces. DFT starts from a learned potential's guess (PET-MAD or PET-OMat) where that lies near the starting structure, and from the starting structure too where the guess goes far. A few collinear magnetic orders are tried wherever a moment survives, and the relaxation keeps the starting symmetry unless such an order lowers it. All this is at 0 K, for perfectly ordered crystals, without zero-point energy, spin–orbit coupling or a Hubbard U.", "caveats": ["The edges weren't searched for, so the gap with spin–orbit coupling may be narrower."]}, "values": {"volume_Å3_per_atom": 25.24, "density_g_per_cm3": 6.36, "formation_energy_eV_per_atom": -1.514, "cohesive_energy_eV_per_atom": 4.72, "band_gap_eV": 0.33, "least_direct_gap_eV": 0.33, "formation_energy_with_spin_orbit_eV_per_atom": -1.512, "band_gap_with_spin_orbit_eV": 0.34, "magnetic_order": "antiferromagnetic", "net_spin_moment_μB_per_formula_unit": 0.0, "largest_atomic_spin_moment_μB": 3.24}, "structure": {"cell": {"a": 15.621, "b": 7.931, "c": 13.853}, "sites": [["La", "4c", 0.1245, 0.25, 0], ["La", "4c", 0.6253, 0.25, 0], ["La", "4d", 0.1891, 0.6245, 0.25], ["La", "4d", 0.4348, 0.3699, 0.25], ["Fe", "4c", 0.3777, 0.25, 0], ["Sb", "4d", 0.0343, 0.9519, 0.25], ["Sb", "4d", 0.2841, 0.048, 0.25], ["Se", "4d", 0.1258, 0.2404, 0.25], ["Se", "4d", 0.3745, 0.7575, 0.25], ["Se", "8e", 0.045, 0.5806, 0.1016], ["Se", "8e", 0.2065, 0.5874, 0.602], ["Se", "8e", 0.2895, 0.077, 0.6023], ["Se", "8e", 0.4642, 0.0814, 0.1055]], "relaxed_in": "r²SCAN+rVV10", "starting_structure": "a measured one from the Crystallography Open Database", "before_relaxation": {"space_group": "Pbcm", "cell": {"a": 15.596, "b": 7.869, "c": 13.96}, "sites": [["La", "4c", 0.1208, 0.25, 0], ["La", "4c", 0.6236, 0.25, 0], ["La", "4d", 0.188, 0.6262, 0.25], ["La", "4d", 0.4354, 0.371, 0.25], ["Fe", "4c", 0.3764, 0.25, 0], ["Sb", "4d", 0.034, 0.9507, 0.25], ["Sb", "4d", 0.2842, 0.0493, 0.25], ["Se", "4d", 0.1292, 0.2439, 0.25], ["Se", "4d", 0.3706, 0.7579, 0.25], ["Se", "8e", 0.0444, 0.5813, 0.1029], ["Se", "8e", 0.207, 0.5836, 0.6026], ["Se", "8e", 0.2885, 0.0756, 0.6027], ["Se", "8e", 0.4652, 0.0824, 0.1061]]}}, "measured": ["Measured at an unlisted temperature: a = 15.596 Å, b = 7.869 Å and c = 13.960 Å (Zhao et al., Inorganic Chemistry, 2009; COD 4303799). The relaxed volume is 0.2% larger. In the measured cell, the relaxed fractional coordinates put every atom within 0.07 Å of its measured place."], "notes_on_the_results": {"notes": ["Relaxed La₄FeSb₂Se₁₀: space group Pbcm, 68 atoms in the primitive cell, 25.24 Å³ per atom, 6.36 g/cm³", "Neighbours: La1 and La2 have 10 Se at 3.20 to 3.46 Å. La3 and La4 have 8 Se at 3.03 to 3.22 Å and 1 Sb at 3.47 to 3.55 Å. Fe has 4 Se (2 at 2.40 and 2 at 2.41 Å) [FeSe₄ tetrahedron]. Sb1 and Sb2 have 6 Se (4 at 2.61 to 3.01 and 2 at 3.40 to 3.46 Å) and 1 La at 3.47 to 3.55 Å [2 more Se at 3.60 to 3.61 Å]. Se1 has 3 Sb (1 at 2.70, 1 at 2.91 and 1 at 3.01 Å) and 3 La (1 at 3.20 and 2 at 3.46 Å). Se2 has 1 Sb at 2.70 Å and 5 La at 3.08 to 3.46 Å. Se3 has 1 Sb at 2.61 Å and 3 La (1 at 3.07, 1 at 3.23 and 1 at 3.29 Å). Se4 has 2 Sb at 2.61 and 3.40 Å and 3 La (1 at 3.08, 1 at 3.25 and 1 at 3.29 Å). Se5 has 1 Fe at 2.41 Å and 4 La at 3.03 to 3.25 Å. Se6 has 1 Fe at 2.40 Å, 4 La at 3.05 to 3.32 Å and 1 Sb at 3.46 Å. The shortest La–Fe distance is 3.70 Å and Sb–Sb 3.98 Å.", "Formation energy: −1.514 eV per atom, from double hcp La (space group P6_3/mmc), ferromagnetic bcc Fe (space group Im-3m), rhombohedral Sb (space group R-3m) and trigonal Se (space group P3_121).", "Magnetism: antiferromagnetic, with no net moment. Spins are opposed in all of the Fe–Fe pairs at 5.51 Å and in none at 6.93 Å. The spins form (100) layers 3.8 to 11.8 Å apart, two up and two down. The moments within atomic spheres, whose radii are about 0.4 of each atom's shortest bond and so grow with it, are Fe ±3.24, Se5 ±0.04, Se6 ±0.04 μB.", "This is the lowest state found from 16 collinear starts. On the structure relaxed from parallel spins, rougher runs with fewer k-points give the states these energies in meV per Fe, by the share of Fe–Fe pairs that are opposed: this order (all at 5.51 Å, none at 6.93 Å and none at 12.45 Å), −12.0; all at 5.51 Å, none at 6.93 Å and all at 12.45 Å, −11.6; all at 5.51 Å, half at 6.93 Å and none at 12.45 Å, −10.7; all at 5.51 Å, half at 6.93 Å and all at 12.45 Å, −9.8; parallel, 0. With the full k-points, and relaxed only where that promised a gain, this state lies 11.6 meV per Fe below parallel spins. Relaxing this order promised next to no gain, so its structure is the one to which the parallel start relaxed. The list leaves out further states, from −9.3 up.", "Band gap (r²SCAN+rVV10): 0.33 eV, direct. That is in the zone of the magnetic cell, which is twice as large as the crystal's primitive cell and folds its bands.", "Band gap in r²SCAN+rVV10, with spin–orbit coupling: 0.34 eV, against 0.33 eV without it. The edges weren't searched for, so the gap with it may be narrower. That change is small, as is the mean one in the direct gaps, so these bands are taken not to be inverted by it.", "Spin moments in μB with the coupling (and without it, on the same k-mesh), given without their signs, and started from the ground state's own along c: Fe 3.23 (3.24). Orbital moments aren't counted.", "In r²SCAN+rVV10 the coupling raises the formation energy by 0.002 eV per atom, to −1.512."]}, "run_times": {"this_calculation": ["The learned potential PET-OMat, first guess at the structure, which DFT may not use (68 atoms): 9 s on 4 vCPUs (AMD EPYC).", "r²SCAN+rVV10 single point, 23 runs: from 26 s (68 atoms, 8 k-points, light settings) to 9.7 min (68 atoms, 24 k-points, spin-polarised) on 16 vCPUs, summing to 83 min.", "r²SCAN+rVV10 single point (136 atoms, 12 k-points, spin-polarised): 5.6 min on 32 vCPUs (Intel Xeon).", "r²SCAN+rVV10 relaxation (68 atoms, 24 k-points, spin-polarised, 8 steps): 10 min on 16 vCPUs (Intel Xeon).", "r²SCAN+rVV10 single point with band energies, 2 runs (136 atoms, 12 k-points, spin-polarised): 7.7 min (bands at 8 k-points) and 19 min (bands at 29 k-points) on 16 vCPUs.", "r²SCAN+rVV10+SOC single point with band energies (136 atoms, 6 k-points, bands at 12 k-points): 10 h on 32 vCPUs (AMD EPYC).", "Together these used 364 vCPU-hours."]}}